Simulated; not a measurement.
{"formula": "CsIn2Br3", "space_group": "Pmc2_1", "property": "Bader charges", "method": {"name": "r²SCAN+rVV10, with Bader's analysis of the density", "program": "our DFT code", "known_error": "In our tests on over 100 crystals, our DFT code's and VASP's mean charges of an element differed by 0.01 e in the median, and by about 0.3 e at most, in perchlorates, where our DFT code's match a calculation with all the electrons."}, "notes": ["Sites are numbered by element in the order of the structure's list, and are given only where an element's atoms differ by 0.05 e or more.", "A Bader charge is not an oxidation state: in a salt it's usually smaller, and in an alloy it also counts how the atoms share the space.", "Our own script averages the atoms' charges, and gives any maximum of the density on a bond between two like atoms of a non-metal or metalloid to those atoms.", "The remaining notes are on the crystal's structure and ground state.", "The gap of a halide in r²SCAN+rVV10 is typically 25 to 35% too narrow, by our tests."], "structure": {"cell": {"a": 4.408, "b": 11.27, "c": 8.726}, "sites": [["Cs", "2a", 0, 0.1142, 0], ["In", "2a", 0, 0.2809, 0.4684], ["In", "2b", 0.5, 0.4888, 0.3757], ["Br", "2a", 0, 0.4205, 0.1075], ["Br", "2b", 0.5, 0.1041, 0.3298], ["Br", "2b", 0.5, 0.2785, 0.7478]], "relaxed_in": "r²SCAN+rVV10", "starting_structure": "a calculated one from the Alexandria database"}, "values": {"mean_charges_e": {"Cs": 0.83, "In": 0.67, "Br": -0.73}, "charges_of_unlike_sites_e": {"Br1": -0.72, "Br2": -0.77, "Br3": -0.7}, "mean_basin_volumes_Å3": {"Cs": 38.6, "In": 28.0, "Br": 40.0}}, "ground_state": {"method": "r²SCAN+rVV10", "program": "our DFT code", "energy_above_hull_meV_per_atom": 46, "magnetic_order": "none"}, "run_times": {"this_property": ["Our DFT code, r²SCAN+rVV10 single point with Bader charges (12 atoms, 108 k-points): 69 s on 4 vCPUs (Intel Xeon)."]}}